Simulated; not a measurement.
{"formula": "LiEu(SO4)2", "space_group": "P-4n2", "property": "Bader charges", "method": {"name": "r²SCAN, with Bader's analysis of the density", "program": "our DFT code", "known_error": "In our tests on over 100 crystals, our DFT code's and VASP's mean charges of an element differed by 0.01 e in the median, and by about 0.3 e at most, in perchlorates, where our DFT code's match a calculation with all the electrons."}, "notes": ["Sites are numbered by element in the order of the structure's list, and are given only where an element's atoms differ by 0.05 e or more.", "A Bader charge is not an oxidation state: in a salt it's usually smaller, and in an alloy it also counts how the atoms share the space.", "Our own script averages the atoms' charges, and gives any maximum of the density on a bond between two like atoms of a non-metal or metalloid to those atoms.", "The remaining notes are on the crystal's structure and ground state.", "r²SCAN puts Eu's filled 4f levels too high, which narrows the gap of a compound of divalent Eu or closes it, and its volume can be 5% too small. It also binds trivalent Eu too weakly, by about 0.6 eV for each Eu atom beyond its usual error, in our test against measurement.", "Beside the open 4f shell of trivalent Ce, Eu or Yb, the gap in r²SCAN usually opens at the 4f levels, and was 4 to 8 times too narrow in our tests on five oxides.", "r²SCAN can choose the wrong magnetic order, or give one to a crystal that really has none."], "caution": "The crystal's structure or ground state is in some doubt; see the notes after the results.", "values": {"mean_charges_e": {"Li": 0.89, "Eu": 2.19, "S": 4.06, "O": -1.4}, "charges_of_unlike_sites_e": {"O1": -1.36, "O2": -1.44}, "mean_basin_volumes_Å3": {"Li": 3.0, "Eu": 15.5, "S": 3.6, "O": 17.2}}, "structure": {"cell": {"a": 7.599, "c": 6.142}, "sites": [["Li", "2c", 0, 0.5, 0.25], ["Eu", "2d", 0, 0.5, 0.75], ["S", "4f", 0.2214, 0.2786, 0.25], ["O", "8i", 0.0949, 0.798, 0.678], ["O", "8i", 0.097, 0.3248, 0.0702]], "relaxed_in": "r²SCAN", "starting_structure": "a measured one from the Crystallography Open Database"}, "ground_state": {"method": "r²SCAN", "program": "our DFT code", "energy_above_hull_meV_per_atom": 128, "magnetic_order": "ferromagnetic", "kind_of_order_is_decided_in_this_method": false}, "notes_on_the_results": {"notes": ["The basins leave out 8% of the cell, where the density is under 0.001 electrons per bohr³.", "The remaining notes are on the crystal's structure and ground state.", "Its volume ends 9% larger than in the measured structure from which it began, which is beyond the usual error.", "The crystal's relaxation began in space group Pnn2 with 24 atoms in the primitive cell, and ended within 0.03 Å of the higher symmetry of space group P-4n2.", "Its Eu has a moment of about 6 μB, which marks it as trivalent, or nearly so. The real trivalent ion has no moment in its ground state, since its orbital moment, which is left out here, cancels its spin. r²SCAN also puts its one empty majority-spin 4f level at or just above the Fermi level, which closes any real gap or makes it far too narrow.", "The magnetic order is undecided, since the lowest states are too close to rank with confidence.", "The gap depends on the order: in r²SCAN and on the same k-points, another state, with opposed spins and no net moment, has a gap that is 0.06 eV wider."]}, "run_times": {"this_property": ["Our DFT code, r²SCAN single point with Bader charges (24 atoms, 108 k-points, spin-polarised): 64 s on 16 vCPUs (AMD EPYC)."]}}